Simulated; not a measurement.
{"material": "amorphous Hf₂Y₂O₇ on InGaAs₂", "family": "amorphous insulators on silicon, germanium and other cubic channels", "design": {"channel": "InGaAs2", "host": "Hf", "guest": "Y", "share": 0.5, "nitrogen": 0}, "what": "one periodic stack of amorphous Hf₂Y₂O₇ and InGaAs₂(001), with two interfaces", "formula": "Ga24Hf24In24Y24As40O96", "method": "A stack is periodic, with two abrupt interfaces on InGaAs₂(001), and has no native oxide, interlayer, hydrogen or fixed charge. Both of the channel's faces end in Ga and In. The insulator has just enough extra anions to take the electrons of the faces' cut bonds. The channel is an unstrained, ordered cell of eight atoms, and not a random alloy. The insulator was melted and quenched between the faces by the learned potential PET-MAD, with every mass set to 25 u, under restraints that keep the channel whole, its back bonds free of anions, the anions apart and the film unpolarised. Then r²SCAN relaxed it for up to about eight steps at one k-point, with the channel's inner planes held, and lined up the two sides by the potentials at their atoms. The insulator's edges are medians over 6 cells of the glass alone, which PET-MAD quenched and r²SCAN relaxed. They are from PBE0 with 1/ε∞ of exact exchange, in one snapshot of PET-MAD's zero-point and 300 K vibrations. The channel's edges are HSE06's at r²SCAN's lattice, with the valence edge raised as spin–orbit coupling raises r²SCAN's. The code is our DFT code, but for the channel's lattice and spin–orbit shift and the glass's ε∞, which are VASP's.", "check_against_measurements": {"summary": "This method failed its check, against internal photoemission from one group on 12 channels and photoemission from seven groups on silicon. Between channels, a change in the insulator's conduction edge over the channel's valence edge was 0.68 eV off (root mean square), where 0.5 was allowed and predicting no change gives 0.70. A change of insulator was 0.69 eV off for electrons, against 0.64, and 0.87 for holes, against 0.92. Without silica, both were about twice as far off as predicting no change. Against internal photoemission, the conduction edges of insulators other than silica lay 0.5 eV too low on silicon, on average, and 0.5 eV too high on germanium. Barriers for holes were 0.7 eV too high on average, and Al₂O₃'s and HfO₂'s on silicon 0.9 to 2.3 eV too high. Nine of the alloy channels weren't compared, SiGe among them. The channel's gap, which the barrier for electrons subtracts, is unchecked, as are the density, the permittivity and the bonds.", "properties": {}}, "caveats": ["The potential feels no long-range field, and it sets where the ions near the interface end up, and so the interface's dipole. Melting eight pairs again in r²SCAN moved their mean barriers by up to 0.7 eV, and the standard errors leave that out.", "A stack has a gap if r²SCAN gives it over 0.3 eV at its one k-point. The others are averaged in, and the mean is unsound if they are the majority.", "By our own rule, a cell is partly crystallised if its cations' strongest Bragg peak is over half a perfect crystal's. Glassy ones have 0.15 to 0.4 of it, and some lie between.", "The hybrid's gaps of these glasses can miss those of real films by about 2 eV either way. Silica's is 9.9 eV against a measured 8.9 (Afanas'ev and Stesmans, 2000)."], "against_photoemission": "This very pair wasn't compared. In the check's HfO₂ on InGaAs₂, the insulator's conduction edge over the channel's valence edge is within 0.1 eV of one group's measured value, and the barrier for holes is 0.55 eV above what follows from that group's gap of the insulator. This design may miss by another amount.", "this_stack": {"electron_barrier_ev": 3.047, "hole_barrier_ev": 2.617, "r2scan_gap_at_one_k_point_ev": 1.417}, "mean_of_all_stacks": {"electron_barrier_ev": 2.88, "hole_barrier_ev": 2.784, "percent_with_a_gap": 100.0}, "partly_crystallised": false, "strongest_bragg_peak_of_the_cations": 0.229, "mean_atom_of_the_channel_faces": {"bonds_to_insulator_anions": 2.25, "bonds_to_insulator_cations": 0.188, "bonds_along_the_face": 0.0, "share_with_under_four_bonds": 0.0}, "largest_force_left_ev_angstrom": 0.029, "quench_ps": 13.8, "structure_from_learned_potential": {"lattice_angstrom": [[11.782, 0.0, 0.0], [0.0, 11.782, 0.0], [0.0, 0.0, 30.847]], "sites_fractional": [["Ga", 0.0017, 0.0061, 0.4759], ["In", 0.2923, 0.2968, 0.4863], ["Ga", 0.0338, 0.5203, 0.4896], ["In", 0.2448, 0.7427, 0.4816], ["Ga", 0.5131, 0.012, 0.4679], ["In", 0.7227, 0.2302, 0.4741], ["Ga", 0.5004, 0.509, 0.4863], ["In", 0.7888, 0.7826, 0.4779], ["As", 0.1292, 0.3847, 0.4368], ["As", 0.3842, 0.141, 0.4308], ["As", 0.1267, 0.8821, 0.4305], ["As", 0.3937, 0.6333, 0.4337], ["As", 0.6078, 0.3811, 0.4321], ["As", 0.8876, 0.1337, 0.4303], ["As", 0.6287, 0.8745, 0.4273], ["As", 0.8962, 0.623, 0.436], ["Ga", 0.0086, 0.2582, 0.384], ["In", 0.2561, 0.0078, 0.3821], ["Ga", 0.0038, 0.7533, 0.3842], ["In", 0.257, 0.5063, 0.3839], ["Ga", 0.5022, 0.2542, 0.3814], ["In", 0.7574, 0.0058, 0.3803], ["Ga", 0.5048, 0.7516, 0.3821], ["In", 0.7531, 0.5042, 0.3853], ["As", 0.1151, 0.125, 0.3342], ["As", 0.385, 0.375, 0.3342], ["As", 0.1151, 0.625, 0.3342], ["As", 0.385, 0.875, 0.3342], ["As", 0.6151, 0.125, 0.3342], ["As", 0.885, 0.375, 0.3342], ["As", 0.6151, 0.625, 0.3342], ["As", 0.885, 0.875, 0.3342], ["Ga", 0.0, 0.0, 0.2865], ["In", 0.25, 0.25, 0.2865], ["Ga", 0.0, 0.5, 0.2865], ["In", 0.25, 0.75, 0.2865], ["Ga", 0.5, 0.0, 0.2865], ["In", 0.75, 0.25, 0.2865], ["Ga", 0.5, 0.5, 0.2865], ["In", 0.75, 0.75, 0.2865], ["As", 0.1151, 0.375, 0.2387], ["As", 0.385, 0.125, 0.2387], ["As", 0.1151, 0.875, 0.2387], ["As", 0.385, 0.625, 0.2387], ["As", 0.6151, 0.375, 0.2387], ["As", 0.885, 0.125, 0.2387], ["As", 0.6151, 0.875, 0.2387], ["As", 0.885, 0.625, 0.2387], ["Ga", 0.0, 0.25, 0.191], ["In", 0.25, 0.0, 0.191], ["Ga", 0.0, 0.75, 0.191], ["In", 0.25, 0.5, 0.191], ["Ga", 0.5, 0.25, 0.191], ["In", 0.75, 0.0, 0.191], ["Ga", 0.5, 0.75, 0.191], ["In", 0.75, 0.5, 0.191], ["As", 0.1151, 0.125, 0.1432], ["As", 0.385, 0.375, 0.1432], ["As", 0.1151, 0.625, 0.1432], ["As", 0.385, 0.875, 0.1432], ["As", 0.6151, 0.125, 0.1432], ["As", 0.885, 0.375, 0.1432], ["As", 0.6151, 0.625, 0.1432], ["As", 0.885, 0.875, 0.1432], ["Ga", 0.0073, 0.9944, 0.0965], ["In", 0.2509, 0.2465, 0.0939], ["Ga", 0.9992, 0.4992, 0.0966], ["In", 0.2508, 0.749, 0.0967], ["Ga", 0.5013, 0.0084, 0.0929], ["In", 0.7421, 0.2566, 0.0935], ["Ga", 0.4958, 0.5009, 0.0947], ["In", 0.748, 0.7561, 0.0963], ["As", 0.1177, 0.3812, 0.0505], ["As", 0.3846, 0.1302, 0.0396], ["As", 0.1126, 0.8611, 0.0467], ["As", 0.386, 0.6291, 0.0478], ["As", 0.5996, 0.3801, 0.0396], ["As", 0.8949, 0.1307, 0.0529], ["As", 0.6263, 0.8882, 0.0468], ["As", 0.8725, 0.6221, 0.0484], ["Ga", 0.971, 0.2821, 0.0073], ["In", 0.2681, 0.9677, 0.001], ["Ga", 0.0177, 0.6971, 0.0013], ["In", 0.2452, 0.5104, 0.9994], ["Ga", 0.4564, 0.2856, 0.9862], ["In", 0.7721, 0.0109, 0.0026], ["Ga", 0.5096, 0.7572, 0.004], ["In", 0.7135, 0.5414, 0.9973], ["O", 0.2839, 0.3601, 0.6078], ["Y", 0.1922, 0.0445, 0.563], ["Y", 0.5028, 0.4164, 0.8119], ["Hf", 0.0475, 0.9372, 0.9378], ["O", 0.9842, 0.8398, 0.7968], ["O", 0.9619, 0.4129, 0.8561], ["O", 0.2952, 0.791, 0.8695], ["O", 0.3806, 0.3201, 0.7723], ["Hf", 0.3453, 0.9743, 0.7843], ["Hf", 0.9041, 0.2715, 0.6732], ["O", 0.7769, 0.2866, 0.5337], ["O", 0.8141, 0.0517, 0.572], ["O", 0.0604, 0.2044, 0.7006], ["O", 0.9895, 0.4314, 0.5348], ["O", 0.8573, 0.9634, 0.8444], ["Hf", 0.013, 0.5477, 0.718], ["O", 0.1722, 0.8834, 0.7019], ["O", 0.5445, 0.3197, 0.5983], ["O", 0.851, 0.3703, 0.9829], ["O", 0.0384, 0.6171, 0.8809], ["O", 0.7995, 0.559, 0.5862], ["O", 0.3453, 0.3818, 0.9627], ["O", 0.7886, 0.3144, 0.6261], ["O", 0.8519, 0.6418, 0.7343], ["Y", 0.6386, 0.9867, 0.5543], ["O", 0.2379, 0.8821, 0.5338], ["Hf", 0.799, 0.3956, 0.8389], ["O", 0.5465, 0.8553, 0.5983], ["O", 0.3748, 0.0057, 0.5971], ["Hf", 0.3846, 0.8879, 0.9133], ["O", 0.8826, 0.9641, 0.9531], ["O", 0.1623, 0.3974, 0.8944], ["Hf", 0.3275, 0.4636, 0.9002], ["O", 0.2488, 0.577, 0.8545], ["Y", 0.0876, 0.0287, 0.6678], ["O", 0.0561, 0.5872, 0.7826], ["Hf", 0.7163, 0.6253, 0.7813], ["O", 0.3661, 0.3029, 0.8661], ["O", 0.4336, 0.013, 0.7301], ["O", 0.2201, 0.8566, 0.9424], ["O", 0.076, 0.5608, 0.9785], ["O", 0.1315, 0.4439, 0.6912], ["O", 0.5151, 0.5919, 0.6106], ["O", 0.9312, 0.3909, 0.7214], ["O", 0.2886, 0.1844, 0.5369], ["O", 0.4501, 0.8271, 0.6821], ["Hf", 0.5026, 0.1585, 0.876], ["Y", 0.6861, 0.4153, 0.5697], ["O", 0.3765, 0.5998, 0.6847], ["O", 0.3084, 0.3103, 0.6934], ["O", 0.758, 0.7955, 0.7974], ["Y", 0.6921, 0.1841, 0.7724], ["O", 0.3984, 0.105, 0.8257], ["O", 0.1523, 0.0623, 0.9617], ["O", 0.594, 0.6816, 0.826], ["O", 0.6794, 0.4563, 0.7936], ["Hf", 0.7151, 0.3099, 0.9459], ["O", 0.6929, 0.6896, 0.6549], ["Hf", 0.3946, 0.8489, 0.5658], ["O", 0.0651, 0.9146, 0.5979], ["O", 0.9359, 0.1167, 0.6391], ["O", 0.8066, 0.5795, 0.8404], ["O", 0.3298, 0.7981, 0.7626], ["Y", 0.2945, 0.4784, 0.7295], ["Y", 0.983, 0.5082, 0.5981], ["O", 0.0109, 0.0724, 0.8947], ["Y", 0.9022, 0.7484, 0.855], ["Y", 0.3468, 0.5269, 0.5829], ["Hf", 0.4001, 0.1904, 0.7232], ["Hf", 0.1742, 0.3079, 0.6526], ["Hf", 0.911, 0.92, 0.5666], ["O", 0.9297, 0.8826, 0.5026], ["O", 0.5217, 0.809, 0.8905], ["O", 0.1598, 0.5733, 0.598], ["Hf", 0.2942, 0.7585, 0.6843], ["O", 0.1068, 0.6516, 0.5107], ["O", 0.6294, 0.0358, 0.8757], ["O", 0.0139, 0.3332, 0.6226], ["O", 0.6356, 0.9522, 0.6882], ["O", 0.4904, 0.8887, 0.8092], ["O", 0.8477, 0.8511, 0.6232], ["Hf", 0.549, 0.5998, 0.6757], ["O", 0.6215, 0.0709, 0.6173], ["O", 0.3852, 0.4317, 0.5174], ["O", 0.2878, 0.7884, 0.621], ["O", 0.1333, 0.1603, 0.8372], ["O", 0.0217, 0.0773, 0.5319], ["O", 0.6057, 0.5536, 0.5266], ["Hf", 0.841, 0.7374, 0.6763], ["Hf", 0.6434, 0.8768, 0.8453], ["Hf", 0.1736, 0.7115, 0.905], ["O", 0.5431, 0.2612, 0.9349], ["O", 0.5939, 0.4473, 0.6847], ["O", 0.4523, 0.1509, 0.6611], ["Y", 0.7785, 0.0194, 0.6535], ["O", 0.338, 0.6918, 0.5446], ["O", 0.7769, 0.1809, 0.7018], ["Y", 0.1381, 0.7859, 0.7641], ["O", 0.9653, 0.0655, 0.778], ["O", 0.0609, 0.8603, 0.8781], ["O", 0.1878, 0.9399, 0.8056], ["O", 0.2639, 0.1288, 0.7604], ["Y", 0.3958, 0.215, 0.595], ["O", 0.7378, 0.1473, 0.9611], ["O", 0.5993, 0.255, 0.8335], ["O", 0.7885, 0.2793, 0.8905], ["O", 0.1574, 0.3648, 0.7943], ["O", 0.4796, 0.9224, 0.5165], ["O", 0.7429, 0.7858, 0.887], ["O", 0.1912, 0.14, 0.6286], ["O", 0.6201, 0.0996, 0.4981], ["O", 0.4756, 0.5205, 0.8752], ["Y", 0.6279, 0.6383, 0.8972], ["Y", 0.6641, 0.6869, 0.5822], ["Y", 0.9155, 0.2192, 0.5696], ["O", 0.6025, 0.6765, 0.7355], ["Y", 0.1497, 0.1976, 0.9119], ["O", 0.3909, 0.0545, 0.9101], ["Hf", 0.277, 0.2355, 0.8129], ["O", 0.0362, 0.2832, 0.953], ["O", 0.8666, 0.8925, 0.7089], ["O", 0.9647, 0.6283, 0.6609], ["Hf", 0.1037, 0.4969, 0.8344], ["Y", 0.8157, 0.0776, 0.8986], ["O", 0.2784, 0.5995, 0.9383], ["O", 0.7174, 0.4854, 0.9298], ["O", 0.6016, 0.6655, 0.9708], ["O", 0.7482, 0.8288, 0.5431], ["Hf", 0.0442, 0.9981, 0.8333], ["Hf", 0.498, 0.9797, 0.6502], ["Y", 0.992, 0.4524, 0.9285], ["Y", 0.0167, 0.2485, 0.7693], ["Y", 0.1527, 0.7419, 0.5756], ["Hf", 0.8499, 0.9327, 0.7727], ["O", 0.0202, 0.7654, 0.949], ["O", 0.8445, 0.2769, 0.7975], ["O", 0.3988, 0.5469, 0.7815], ["O", 0.5597, 0.2376, 0.7319], ["Y", 0.6184, 0.2755, 0.6626], ["O", 0.4195, 0.8652, 0.9772], ["O", 0.6908, 0.9985, 0.7804], ["Y", 0.5607, 0.8608, 0.7403], ["Y", 0.4068, 0.6962, 0.8214], ["O", 0.1703, 0.6519, 0.7158]]}, "structure_after_r2scan": {"lattice_angstrom": [[11.782, 0.0, 0.0], [0.0, 11.782, 0.0], [0.0, 0.0, 30.847]], "sites_fractional": [["Ga", 0.993, 0.0024, 0.4758], ["In", 0.2813, 0.2816, 0.4867], ["Ga", 0.0262, 0.5223, 0.4859], ["In", 0.2445, 0.7401, 0.479], ["Ga", 0.5063, 0.0033, 0.468], ["In", 0.7195, 0.2186, 0.4743], ["Ga", 0.4924, 0.4952, 0.4863], ["In", 0.775, 0.776, 0.4739], ["As", 0.1237, 0.3787, 0.4365], ["As", 0.3813, 0.136, 0.4306], ["As", 0.1201, 0.8791, 0.4303], ["As", 0.3935, 0.628, 0.4331], ["As", 0.6048, 0.3726, 0.4324], ["As", 0.8857, 0.1321, 0.429], ["As", 0.6203, 0.8713, 0.4249], ["As", 0.891, 0.6221, 0.433], ["Ga", 0.0073, 0.2574, 0.3837], ["In", 0.2515, 0.0035, 0.3826], ["Ga", 0.0011, 0.7523, 0.3836], ["In", 0.2538, 0.5018, 0.3847], ["Ga", 0.4996, 0.2503, 0.3815], ["In", 0.7549, 0.0037, 0.3805], ["Ga", 0.5001, 0.7471, 0.381], ["In", 0.7488, 0.4988, 0.3855], ["As", 0.1151, 0.125, 0.3342], ["As", 0.385, 0.375, 0.3342], ["As", 0.1151, 0.625, 0.3342], ["As", 0.385, 0.875, 0.3342], ["As", 0.6151, 0.125, 0.3342], ["As", 0.885, 0.375, 0.3342], ["As", 0.6151, 0.625, 0.3342], ["As", 0.885, 0.875, 0.3342], ["Ga", 0.0, 0.0, 0.2865], ["In", 0.25, 0.25, 0.2865], ["Ga", 0.0, 0.5, 0.2865], ["In", 0.25, 0.75, 0.2865], ["Ga", 0.5, 0.0, 0.2865], ["In", 0.75, 0.25, 0.2865], ["Ga", 0.5, 0.5, 0.2865], ["In", 0.75, 0.75, 0.2865], ["As", 0.1151, 0.375, 0.2387], ["As", 0.385, 0.125, 0.2387], ["As", 0.1151, 0.875, 0.2387], ["As", 0.385, 0.625, 0.2387], ["As", 0.6151, 0.375, 0.2387], ["As", 0.885, 0.125, 0.2387], ["As", 0.6151, 0.875, 0.2387], ["As", 0.885, 0.625, 0.2387], ["Ga", 0.0, 0.25, 0.191], ["In", 0.25, 0.0, 0.191], ["Ga", 0.0, 0.75, 0.191], ["In", 0.25, 0.5, 0.191], ["Ga", 0.5, 0.25, 0.191], ["In", 0.75, 0.0, 0.191], ["Ga", 0.5, 0.75, 0.191], ["In", 0.75, 0.5, 0.191], ["As", 0.1151, 0.125, 0.1432], ["As", 0.385, 0.375, 0.1432], ["As", 0.1151, 0.625, 0.1432], ["As", 0.385, 0.875, 0.1432], ["As", 0.6151, 0.125, 0.1432], ["As", 0.885, 0.375, 0.1432], ["As", 0.6151, 0.625, 0.1432], ["As", 0.885, 0.875, 0.1432], ["Ga", 0.0076, 0.9929, 0.0964], ["In", 0.2517, 0.2447, 0.0934], ["Ga", 0.9984, 0.4988, 0.0963], ["In", 0.2501, 0.7493, 0.0957], ["Ga", 0.4999, 0.0067, 0.0927], ["In", 0.7422, 0.255, 0.0931], ["Ga", 0.4943, 0.5005, 0.0942], ["In", 0.7477, 0.7553, 0.096], ["As", 0.1126, 0.3759, 0.05], ["As", 0.3804, 0.1242, 0.0382], ["As", 0.1054, 0.8564, 0.0455], ["As", 0.3811, 0.6237, 0.0467], ["As", 0.5933, 0.3719, 0.0394], ["As", 0.8926, 0.1258, 0.0525], ["As", 0.621, 0.8828, 0.0463], ["As", 0.8665, 0.6153, 0.0479], ["Ga", 0.9647, 0.2772, 0.0065], ["In", 0.2617, 0.9612, 0.999], ["Ga", 0.0099, 0.6872, 0.9999], ["In", 0.2372, 0.5043, 0.9983], ["Ga", 0.4491, 0.2784, 0.9845], ["In", 0.7689, 0.0032, 0.0027], ["Ga", 0.5057, 0.7496, 0.0031], ["In", 0.7076, 0.5308, 0.9965], ["O", 0.2713, 0.3436, 0.606], ["Y", 0.1779, 0.0257, 0.5642], ["Y", 0.4895, 0.4022, 0.8119], ["Hf", 0.0398, 0.9271, 0.9363], ["O", 0.9736, 0.8266, 0.7951], ["O", 0.9511, 0.3984, 0.853], ["O", 0.2852, 0.7812, 0.8679], ["O", 0.3709, 0.3046, 0.7707], ["Hf", 0.3344, 0.9598, 0.784], ["Hf", 0.8923, 0.2541, 0.6742], ["O", 0.7749, 0.2681, 0.5343], ["O", 0.8078, 0.0257, 0.5742], ["O", 0.0509, 0.1978, 0.7027], ["O", 0.9758, 0.4434, 0.5313], ["O", 0.848, 0.9543, 0.8418], ["Hf", 0.0004, 0.5333, 0.7173], ["O", 0.1613, 0.8671, 0.7019], ["O", 0.5345, 0.298, 0.5962], ["O", 0.8439, 0.3626, 0.9815], ["O", 0.027, 0.6047, 0.8797], ["O", 0.7865, 0.5397, 0.5874], ["O", 0.3393, 0.3762, 0.9611], ["O", 0.7777, 0.2915, 0.6261], ["O", 0.8378, 0.6239, 0.7341], ["Y", 0.6288, 0.9722, 0.5545], ["O", 0.2343, 0.8708, 0.5317], ["Hf", 0.7863, 0.3817, 0.8387], ["O", 0.5379, 0.8405, 0.5973], ["O", 0.3651, 0.9894, 0.5965], ["Hf", 0.3759, 0.8756, 0.9125], ["O", 0.8752, 0.953, 0.9521], ["O", 0.1513, 0.3877, 0.8926], ["Hf", 0.3163, 0.4538, 0.8991], ["O", 0.2375, 0.5676, 0.8532], ["Y", 0.0804, 0.0255, 0.6771], ["O", 0.0434, 0.5759, 0.7822], ["Hf", 0.704, 0.6106, 0.7812], ["O", 0.3543, 0.2934, 0.8641], ["O", 0.4219, 0.9973, 0.7293], ["O", 0.2118, 0.8464, 0.9409], ["O", 0.0645, 0.5493, 0.9772], ["O", 0.1184, 0.4307, 0.6888], ["O", 0.5007, 0.5758, 0.6102], ["O", 0.9182, 0.3773, 0.721], ["O", 0.2769, 0.1654, 0.5362], ["O", 0.4354, 0.8116, 0.6807], ["Hf", 0.4926, 0.146, 0.8754], ["Y", 0.678, 0.3949, 0.5696], ["O", 0.3616, 0.5823, 0.6846], ["O", 0.2965, 0.2942, 0.6922], ["O", 0.75, 0.7799, 0.7965], ["Y", 0.6792, 0.1667, 0.7722], ["O", 0.3864, 0.0926, 0.8251], ["O", 0.1459, 0.0533, 0.9585], ["O", 0.5841, 0.672, 0.8251], ["O", 0.6661, 0.4424, 0.7937], ["Hf", 0.7071, 0.2991, 0.9455], ["O", 0.6771, 0.6673, 0.6552], ["Hf", 0.3862, 0.8337, 0.565], ["O", 0.047, 0.8828, 0.5885], ["O", 0.9289, 0.0956, 0.6427], ["O", 0.7937, 0.5661, 0.8404], ["O", 0.3209, 0.7835, 0.762], ["Y", 0.2798, 0.4601, 0.7301], ["Y", 0.9707, 0.4901, 0.5975], ["O", 0.0007, 0.0606, 0.8928], ["Y", 0.8919, 0.7346, 0.8531], ["Y", 0.3365, 0.5105, 0.5815], ["Hf", 0.3897, 0.1745, 0.7219], ["Hf", 0.1626, 0.2945, 0.6516], ["Hf", 0.8905, 0.8866, 0.5648], ["O", 0.9072, 0.8832, 0.4981], ["O", 0.5122, 0.7963, 0.8896], ["O", 0.1484, 0.5555, 0.5949], ["Hf", 0.2804, 0.7412, 0.6825], ["O", 0.104, 0.6508, 0.5049], ["O", 0.6191, 0.0242, 0.8741], ["O", 0.0015, 0.3123, 0.6209], ["O", 0.6237, 0.931, 0.6876], ["O", 0.4794, 0.8761, 0.8084], ["O", 0.8265, 0.8233, 0.6214], ["Hf", 0.5342, 0.5783, 0.6754], ["O", 0.6136, 0.0545, 0.6178], ["O", 0.3749, 0.4179, 0.5155], ["O", 0.2758, 0.7722, 0.6192], ["O", 0.1155, 0.153, 0.8331], ["O", 0.0179, 0.0763, 0.5296], ["O", 0.597, 0.535, 0.5271], ["Hf", 0.8251, 0.7155, 0.676], ["Hf", 0.6324, 0.8637, 0.8435], ["Hf", 0.1628, 0.7022, 0.9035], ["O", 0.5347, 0.2505, 0.9334], ["O", 0.5789, 0.4251, 0.6816], ["O", 0.4405, 0.1336, 0.66], ["Y", 0.7704, 0.9961, 0.6541], ["O", 0.3316, 0.6769, 0.5427], ["O", 0.7667, 0.162, 0.7021], ["Y", 0.1295, 0.7683, 0.7644], ["O", 0.9551, 0.0507, 0.774], ["O", 0.0509, 0.8486, 0.8763], ["O", 0.1751, 0.9284, 0.8036], ["O", 0.2528, 0.1139, 0.7589], ["Y", 0.3827, 0.1976, 0.5946], ["O", 0.731, 0.1371, 0.9604], ["O", 0.5865, 0.2405, 0.8322], ["O", 0.7774, 0.265, 0.8897], ["O", 0.1507, 0.3569, 0.7919], ["O", 0.473, 0.91, 0.5156], ["O", 0.7345, 0.7758, 0.8854], ["O", 0.1783, 0.1226, 0.6302], ["O", 0.6171, 0.0866, 0.4978], ["O", 0.4637, 0.5117, 0.8737], ["Y", 0.6201, 0.6276, 0.8963], ["Y", 0.6523, 0.6676, 0.5826], ["Y", 0.9053, 0.1905, 0.5723], ["O", 0.5882, 0.6563, 0.7352], ["Y", 0.1366, 0.1882, 0.9098], ["O", 0.3815, 0.042, 0.9093], ["Hf", 0.2662, 0.2225, 0.811], ["O", 0.0285, 0.275, 0.952], ["O", 0.8545, 0.8723, 0.7072], ["O", 0.9499, 0.6089, 0.6601], ["Hf", 0.0935, 0.4852, 0.8334], ["Y", 0.8046, 0.0636, 0.8977], ["O", 0.2669, 0.5906, 0.937], ["O", 0.7094, 0.4735, 0.9283], ["O", 0.5969, 0.6566, 0.9699], ["O", 0.734, 0.8064, 0.5401], ["Hf", 0.0317, 0.9857, 0.8311], ["Hf", 0.4875, 0.9629, 0.6498], ["Y", 0.9814, 0.4435, 0.9272], ["Y", 0.003, 0.2381, 0.7718], ["Y", 0.1455, 0.7232, 0.5714], ["Hf", 0.8385, 0.917, 0.7708], ["O", 0.014, 0.7546, 0.9474], ["O", 0.8292, 0.2627, 0.797], ["O", 0.385, 0.5316, 0.7813], ["O", 0.5493, 0.2188, 0.7304], ["Y", 0.6083, 0.2521, 0.6611], ["O", 0.4125, 0.8551, 0.976], ["O", 0.6792, 0.9807, 0.7795], ["Y", 0.5436, 0.8405, 0.7392], ["Y", 0.3962, 0.6808, 0.8218], ["O", 0.1554, 0.6371, 0.7146]]}, "definitions": "The barrier for holes is the channel's valence edge less the insulator's, and that for electrons is the insulator's conduction edge less the channel's. By our own rule, the glass's valence edge passes over one filled level for every 20 anions, which in oxides usually puts it 0.2 to 0.7 eV under the highest, and with nitrogen can put it further. Its conduction edge passes over up to as many empty levels that are spread over fewer than ten atoms.", "run_times": ["r²SCAN and HSE06 on the channel's crystal in our DFT code (8 atoms): 279 s on 16 vCPUs (AMD EPYC).", "melt, quench and vibrations of the glass with PET-MAD, 6 runs (99 atoms): 831 to 927 s each on 4 vCPUs (Intel Xeon).", "r²SCAN relaxation of the glass in our DFT code, 6 runs (99 atoms): 112 to 301 s each on 16 vCPUs (AMD EPYC, Intel Xeon).", "levels of the glass in our DFT code, once with HSE06 and twice with dielectric-dependent PBE0, 6 runs (99 atoms): 342 to 863 s each on 16 vCPUs (AMD EPYC, Intel Xeon).", "melt and quench of the insulator on the channel with PET-MAD, 10 runs (232 atoms): 540 to 1,072 s each on 16 vCPUs (AMD EPYC, Intel Xeon).", "r²SCAN relaxation of the stack in our DFT code, 10 runs (232 atoms): 358 to 1,232 s each on 16 vCPUs (AMD EPYC, Intel Xeon)."]}